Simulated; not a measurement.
{"formula": "Y2UO6", "space_group": "Immm", "property": "electric field gradients and quadrupole couplings", "method": {"name": "r²SCAN", "program": "dft", "known_error": "In our tests on 74 crystals, 83 quadrupole couplings of various elements lay typically 10% from the measured ones, and within 25% four times in five, though small ones can be far off."}, "notes": ["The gradients are for atoms at rest. Vzz is the tensor's principal value of largest size. A coupling is the size of eQVzz/h, for the isotope's tabulated quadrupole moment Q (Stone, IAEA, INDC(NDS)-0833, 2021). A site's number counts its element's sites in the structure's order. The gradients are calculated with harder PAW data than usual, which can change the gradients at elements other than U by about a tenth.", "Spin–orbit coupling is left out, which can move the gradients at and beside U. In our tests it moved some heavy elements' by next to nothing, and Bi's in Bi₂Se₃ by over half.", "The remaining notes are on the crystal's structure and ground state.", "Where empty 5f levels set the gap, that in r²SCAN can be far narrower than a hybrid functional's, and we haven't tested it against measurement."], "caution": "Some of these results are doubtful; see the notes after them.", "values": {"sites": {"Y": {"Vzz_1e21_V_per_m2": 1.28, "asymmetry": 0.09}, "U": {"Vzz_1e21_V_per_m2": -9.7, "asymmetry": 0.79, "Vzz_axis": "along c"}, "O1": {"Vzz_1e21_V_per_m2": -3.05, "asymmetry": 0.87, "isotope": "17O", "quadrupole_coupling_size_MHz": 1.89, "highest_NQR_line_MHz": 0.51}, "O2": {"Vzz_1e21_V_per_m2": 2.74, "asymmetry": 0.05, "isotope": "17O", "quadrupole_coupling_size_MHz": 1.7, "highest_NQR_line_MHz": 0.509}}}, "structure": {"cell": {"a": 3.818, "b": 5.324, "c": 11.053}, "sites": [["Y", "4i", 0, 0, 0.3335], ["U", "2a", 0, 0, 0], ["O", "4h", 0, 0.2672, 0.5], ["O", "8l", 0, 0.241, 0.1563]], "relaxed_in": "r²SCAN", "starting_structure": "a calculated one from the Alexandria database"}, "ground_state": {"method": "r²SCAN", "program": "dft", "energy_above_hull_meV_per_atom": 0, "magnetic_order": "none"}, "notes_on_the_results": {"notes": ["Where the asymmetry is near 1, Vzz's sign and axis say little."]}, "run_times": {"this_property": ["r²SCAN single point with electric field gradients (9 atoms, 320 k-points, 800 eV cutoff): 12 s on 4 vCPUs (AMD EPYC)."]}}